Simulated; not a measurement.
{"formula": "Cs2KNiF6", "space_group": "I4/mmm", "property": "infrared spectrum", "method": {"name": "r²SCAN+U (U = 2.4 eV on Ni), from the harmonic vibrations at Γ and the Born charges, with those charges from Berry phases, and with the electronic permittivity in HSE06", "program": "dft", "known_error": "In our tests of r²SCAN on 200 measured infrared and Raman lines of 41 crystals, half of the frequencies were within 1.6% and nine in ten within 7%, soft ones worst, but no intensity was compared with a measurement; none of those tests was on a magnet."}, "notes": ["In our tests HSE06's electronic permittivity was 5% below the measured one in MnO, and 7 to 25% below PBEsol+U's in four oxides.", "By symmetry, the optical modes are 2A1g + 2B1g + B2g + 3Eg, seen in Raman spectra alone; 4A2u + 5Eu, seen in infrared spectra alone; and A2g + B1u, seen in neither.", "Only a few kinds of bond are examined in naming a mode's motion, so it may also stretch others.", "The lines are at their harmonic, transverse frequencies. Stability away from Γ wasn't calculated. Intensities are areas, averaged over directions and for a mole of the formula as it's written. A relative one has the largest as 100, and is null where symmetry forbids the line. Brackets give the direction of the field that is absorbed. Only the main shares of the kinetic energy are given.", "The remaining notes are on the crystal's structure and ground state.", "In our tests on five chlorides and bromides, the gap in r²SCAN with a U was up to 1.5 eV too narrow. We have tested no fluoride, whose gap may be several eV too narrow.", "r²SCAN+U can choose the wrong magnetic order, or give one to a crystal that really has none.", "With a U, an order of the d orbitals can distort a crystal far more than it really does."], "caution": "The crystal's structure or ground state is in some doubt; see the notes after the results.", "values": {"infrared_active_lines": 9, "strongest_line_cm-1": 448, "its_intensity_km_per_mol": 706, "total_intensity_km_per_mol": 1642, "highest_polar_longitudinal_frequency_cm-1": 642, "lines": [{"frequency_cm-1": 69, "symmetry": "Eg", "relative_intensity": null, "raman_active": true, "kinetic_energy": "Cs 100%"}, {"frequency_cm-1": 71, "symmetry": "B1g", "relative_intensity": null, "raman_active": true, "kinetic_energy": "Cs 100%"}, {"frequency_cm-1": 86, "symmetry": "B2g", "relative_intensity": null, "raman_active": true, "kinetic_energy": "F 100%", "motion": "stretches Ni–F antisymmetrically"}, {"frequency_cm-1": 89, "symmetry": "A2u (∥ c)", "relative_intensity": 9, "raman_active": false, "kinetic_energy": "Cs 44%, F 29%, Ni 16%"}, {"frequency_cm-1": 89, "symmetry": "Eg", "relative_intensity": null, "raman_active": true, "kinetic_energy": "F 100%", "motion": "turns NiF₆ groups"}, {"frequency_cm-1": 92, "symmetry": "Eu (⊥ c)", "relative_intensity": 16, "raman_active": false, "kinetic_energy": "Cs 44%, F 29%, Ni 16%"}, {"frequency_cm-1": 96, "symmetry": "A2g", "relative_intensity": null, "raman_active": false, "kinetic_energy": "F 100%", "motion": "turns NiF₆ groups"}, {"frequency_cm-1": 159, "symmetry": "A2u (∥ c)", "relative_intensity": 17, "raman_active": false, "kinetic_energy": "K 79%, F 18%"}, {"frequency_cm-1": 164, "symmetry": "Eu (⊥ c)", "relative_intensity": 31, "raman_active": false, "kinetic_energy": "K 78%, F 19%"}, {"frequency_cm-1": 197, "symmetry": "B1u", "relative_intensity": null, "raman_active": false, "kinetic_energy": "F 100%", "motion": "bends NiF₆ groups"}, {"frequency_cm-1": 205, "symmetry": "Eu (⊥ c)", "relative_intensity": 3, "raman_active": false, "kinetic_energy": "F 95%", "motion": "bends NiF₆ groups"}, {"frequency_cm-1": 231, "symmetry": "B1g", "relative_intensity": null, "raman_active": true, "kinetic_energy": "F 100%", "motion": "bends NiF₆ groups"}, {"frequency_cm-1": 255, "symmetry": "Eg", "relative_intensity": null, "raman_active": true, "kinetic_energy": "F 100%", "motion": "bends NiF₆ groups"}, {"frequency_cm-1": 283, "symmetry": "A2u (∥ c)", "relative_intensity": 3, "raman_active": false, "kinetic_energy": "F 73%, Ni 25%", "motion": "bends NiF₆ groups"}, {"frequency_cm-1": 314, "symmetry": "Eu (⊥ c)", "relative_intensity": 2, "raman_active": false, "kinetic_energy": "F 77%, Ni 21%", "motion": "bends NiF₆ groups"}, {"frequency_cm-1": 439, "symmetry": "A1g", "relative_intensity": null, "raman_active": true, "kinetic_energy": "F 100%", "motion": "stretches Ni–F"}, {"frequency_cm-1": 448, "symmetry": "Eu (⊥ c)", "relative_intensity": 100, "raman_active": false, "kinetic_energy": "F 55%, Ni 44%", "motion": "stretches Ni–F antisymmetrically"}, {"frequency_cm-1": 539, "symmetry": "A1g", "relative_intensity": null, "raman_active": true, "kinetic_energy": "F 100%", "motion": "stretches Ni–F"}, {"frequency_cm-1": 605, "symmetry": "A2u (∥ c)", "relative_intensity": 52, "raman_active": false, "kinetic_energy": "F 56%, Ni 44%", "motion": "stretches Ni–F antisymmetrically"}]}, "structure": {"cell": {"a": 6.368, "c": 8.756}, "sites": [["Cs", "4d", 0, 0.5, 0.25], ["K", "2a", 0, 0, 0], ["Ni", "2b", 0, 0, 0.5], ["F", "4e", 0, 0, 0.2954], ["F", "8h", 0.2854, 0.2854, 0]], "relaxed_in": "r²SCAN+U (U = 2.4 eV on Ni)", "starting_structure": "a calculated one from the Materials Project"}, "ground_state": {"method": "r²SCAN+U", "program": "dft", "energy_above_hull_meV_per_atom": 0, "magnetic_order": "ferromagnetic", "kind_of_order_is_decided_in_this_method": false}, "notes_on_the_results": {"notes": ["The Born charges, as means over directions and each element's atoms, are 1.35 for Cs, 1.35 for K, 2.31 for Ni and −1.06 for F. A line's dipole needn't follow from the mean Born charges, since their principal values run from −1.59 to −0.65 for F.", "The remaining notes are on the crystal's structure and ground state.", "The crystal's relaxation began in space group Fm-3m with 10 atoms in the primitive cell, and didn't keep that symmetry.", "The magnetic order is undecided, since the lowest states are too close to rank with confidence."]}, "run_times": {"this_property": ["r²SCAN+U finite-difference Γ-point phonons with their ground state (10 atoms, 5×5×5 k-mesh, spin-polarised): 55 s on 16 vCPUs (AMD EPYC).", "r²SCAN+U single point with Berry-phase polarisation, 10 runs (10 atoms, 6×6×6 k-mesh, spin-polarised): 14 to 42 s each on 4 vCPUs, summing to 4.7 min.", "r²SCAN+U single point with Berry-phase polarisation, 3 runs (10 atoms, 6×6×6 k-mesh, spin-polarised): 15 to 24 s each on 16 vCPUs, summing to 60 s.", "HSE06 single point (10 atoms, 75 k-points, spin-polarised): 88 s on 16 vCPUs (Intel Xeon).", "HSE06 DFPT permittivity and Born charges with their ground state (10 atoms, 75 k-points, further k-points of its own for the field's response, spin-polarised): 4.7 min on 32 vCPUs (AMD EPYC).", "Together these used 3.7 vCPU-hours."]}}